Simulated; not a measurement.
{"formula": "BiTe2", "space_group": "C2/m", "property": "large polarons", "method": {"name": "r²SCAN+rVV10, by Fröhlich's model and Feynman's solution of it, from the band masses, the Born charges and the vibrations at Γ, with the response to a field in r²SCAN", "program": "dft", "known_error": "In our tests on six simple semiconductors and halides, the electrons' coupling lay within 20% of the value that follows from measurements in five (listed by Devreese, arXiv:cond-mat/0004497) and was half of it in CuCl (whose measured phonon we took from memory), and holes, edges of d or f bands and compounds of Pb, Bi or Po weren't tested."}, "notes": ["Spin–orbit coupling is left out. Where an edge is made of the levels of Bi or Te, other than s levels, it can change that carrier's mass severalfold, and the other values change with the mass.", "Masses are in electron masses, at the polar phonons' energy from each band edge, and α is the Fröhlich coupling. The model leaves out short-range forces, which can trap a carrier whatever its α.", "Here k is in the reciprocal vectors of the cell that is given.", "The remaining notes are on the crystal's structure and ground state.", "Without spin–orbit coupling, the gap in r²SCAN+rVV10 of a compound of Pb, Bi or Po can be far wider than the real one, as it is in PbTe and Bi₂Te₃.", "With spin–orbit coupling a gap in r²SCAN+rVV10 is usually too narrow, so it needn't be nearer the real one than the gap without."], "caution": "Some of these results are doubtful; see the notes after them.", "values": {"electron_frohlich_coupling": null, "electron_polaron_binding_meV": null, "electron_polaron_mass_m_e": null, "hole_frohlich_coupling": null, "hole_polaron_binding_meV": null, "hole_polaron_mass_m_e": null, "mean_longitudinal_polar_phonon_meV": null}, "structure": {"cell": {"a": 18.362, "b": 4.422, "c": 13.193, "beta": 128.14}, "sites": [["Bi", "4i", 0.1164, 0, 0.4045], ["Bi", "4i", 0.1969, 0, 0.0854], ["Te", "4i", 0.1542, 0, 0.8325], ["Te", "4i", 0.2954, 0, 0.6616], ["Te", "4i", 0.4082, 0, 0.4494], ["Te", "4i", 0.4624, 0, 0.0645]], "relaxed_in": "r²SCAN+rVV10", "starting_structure": "a guess, made by putting other elements into another crystal's structure, and relaxing or resizing it with learned potentials"}, "ground_state": {"method": "r²SCAN+rVV10", "program": "dft", "energy_above_hull_meV_per_atom": 47, "magnetic_order": "none"}, "notes_on_the_results": {"notes": ["A polar vibration is so soft that the coupling depends on small errors in the forces. The lowest polar one lies at 16 cm⁻¹, and its kinetic energy is 51% Bi and 49% Te. Adding (2.5 meV)² to the square of each vibration's energy changes the coupling by more than our limit of 8%.", "ε∞ is 21.19 and ε₀ is 57.0, and 1/ε∞ − 1/ε₀, as a mean over directions, is 0.0270. The longitudinal polar modes that screen most lie between 7 and 15 meV. Of all this, only ε∞ counts as a value.", "Electrons, at a point near k = (0.87, 0.26, −0.53): the conductivity mass is 0.13, and α uses ⟨√m⟩² = 0.15. Summed over the polar modes, α is 0.38, and with a mean phonon of 11 meV the length √(ħ/2mω) is 47.4 Å. The polaron is bound by 4.2 meV, and its mass is 0.14. With the band's anisotropy, the coupling is taken to add to the polaron's mass as α = 0.44 would in a round band. By direction and band, the masses run from about 0.075 to 0.52 or more, so one mass stands for them only roughly. Another valley at a point near k = (0.64, 0, −0.7), 0.08 eV further from the gap, is left out. None of these numbers for the electrons counts as a value, since they rest on that soft vibration.", "Holes, at a point near k = (0.99, 0.26, −0.52): the conductivity mass is 0.15, and α uses ⟨√m⟩² = 0.19. Summed over the polar modes, α is 0.41, and with a mean phonon of 11 meV the length √(ħ/2mω) is 43.3 Å. The polaron is bound by 4.6 meV, and its mass is 0.17. With the band's anisotropy, the coupling is taken to add to the polaron's mass as α = 0.53 would in a round band. By direction and band, the masses run from about 0.077 to 0.75 or more, so one mass stands for them only roughly. None of these numbers for the holes counts as a value, since they rest on that soft vibration.", "The lowest vibration at Γ, at 16 cm⁻¹, is too near zero to tell whether the crystal would distort.", "With so narrow a calculated gap, ε∞ and a light band's mass can be far off, and the polarons' values with them.", "The remaining notes are on the crystal's structure and ground state.", "Learned potentials relaxed some other structures of this formula and put them higher, and DFT didn't calculate them, so one may still be lower."]}, "run_times": {"this_property": ["r²SCAN+rVV10 finite-difference Γ-point phonons with their ground state (12 atoms, 96 k-points): 3.4 min on 16 vCPUs (AMD EPYC).", "r²SCAN DFPT permittivity and Born charges with their ground state (12 atoms, 96 k-points, 384-point k-mesh for the density and further k-points of its own for the field's response): 6.2 min on 16 vCPUs (AMD EPYC).", "r²SCAN+rVV10 single point with band energies, 5 runs (12 atoms, 60 k-points): from 8 s (bands at 15 k-points) to 48 s (bands at 393 k-points) on 16 vCPUs (AMD EPYC), summing to 1.9 min.", "r²SCAN+rVV10 single point with band energies, 3 runs (12 atoms, 60 k-points, bands at 1 k-point): 13 to 17 s each on 4 vCPUs (AMD EPYC), summing to 44 s.", "Together these used 3.1 vCPU-hours."]}}